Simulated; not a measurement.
{"formula": "RbCl", "space_group": "Fm-3m", "property": "the electronic and static permittivities, Born charges and optical vibrations at Γ", "method": {"name": "the dielectric response, starting from the crystal as relaxed in r²SCAN+D4", "program": "our DFT code", "run_in": "r²SCAN+D4", "as_run": ["Our DFT code calculated the response to a field by perturbation theory in r²SCAN, and the vibrations at Γ from displacements in r²SCAN+D4, for the relaxed crystal."], "by_quantity": ["birefringence: r²SCAN, of the electrons alone, at long wavelengths; in size", "electronic permittivity: r²SCAN", "refractive index: r²SCAN, of the electrons alone, at long wavelengths"], "in_general": "Perturbation theory gives the electronic permittivity and, except in most magnets, the Born charges. Where it can't take the ground state's functional, another stands in. Harmonic vibrations give the ions' part. Against measurements, r²SCAN's electronic permittivity was typically 5% off (HSE06's 2%), at worst 31% high or 66% low, and the top frequency 3%. Across 120 crystals, r²SCAN's static permittivity was typically 4% off below 20, and 21% above. Our DFT code gives the electrons' response and force constants. A repeat uses VASP. Our own scripts take slopes where runs give only forces or Berry phases, impose symmetry and sum rules, find the modes, and apply Gonze and Lee's formulas."}, "notes": ["Our DFT code calculated the response to a field by perturbation theory in r²SCAN, and the vibrations at Γ from displacements in r²SCAN+D4, for the relaxed crystal."], "values": {"electronic_permittivity": "2.25 (in r²SCAN)", "static_permittivity": 4.7, "refractive_index": "1.501 (in r²SCAN)", "birefringence": "0 (in r²SCAN)", "lowest_optical_vibration_at_Γ_in_cm⁻¹": 121, "highest_vibration_at_Γ_without_the_longitudinal_shift_in_cm⁻¹": 121, "highest_vibration_at_Γ_with_the_longitudinal_shift_in_cm⁻¹": 175}, "structure": {"cell": {"a": 6.59}, "sites": [["Rb", "4a", 0, 0, 0], ["Cl", "4b", 0.5, 0.5, 0.5]], "relaxed_in": "r²SCAN+D4", "starting_structure": "a measured one from the Crystallography Open Database"}, "notes_on_the_results": {"notes": ["Electronic permittivity ε∞, with the ions held: 2.25. Well below the gap and above the vibrations, the mean gives a refractive index of 1.501.", "Born charges in e, as means over directions: Rb +1.15, Cl −1.15.", "Static permittivity, with the ions free and the cell held: 4.73. The ions' part comes from the vibration at 121 cm⁻¹, whose kinetic energy is 71% Cl and 29% Rb.", "Optical vibrations at Γ, without the longitudinal shift, in cm⁻¹: 121* (×3). Those marked * are infrared-active. With the field that a long polar wave brings, the highest frequency in any direction is 175 cm⁻¹."]}, "run_times": {"this_calculation": ["Our DFT code, r²SCAN+D4 finite-difference Γ-point phonons with their ground state (2 atoms, 5×5×5 k-mesh): 22 s on 4 vCPUs (Intel Xeon).", "Our DFT code, r²SCAN DFPT permittivity and Born charges with their ground state (2 atoms, 5×5×5 k-mesh): 4 s on 4 vCPUs (Intel Xeon).", "Together these used 1.7 vCPU-minutes."]}}